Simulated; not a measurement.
{"pair": "Li–Sb", "atomic_numbers": [3, 51], "series": ["Short-range repulsion between Li and another atom", "Short-range repulsion between Sb and another atom"], "about": "The energy of two neutral atoms as they're pushed together, over that of the separate atoms in the same method. It sets how an ion scatters and slows in plasma etching, sputtering and implantation. Each value is that of the lowest electronic state found with the nuclei at rest. A real collision can be too fast to stay in that state, and can eject electrons, and in a solid the neighbours change the last few eV.", "method": "All-electron calculations in PySCF, spin-unrestricted, with scalar relativity (spin-free X2C), Gaussian nuclei, density fitting and no spin–orbit coupling. The basis is Dyall's uncontracted all-electron triple-zeta one, to which we added even-tempered diffuse functions, and d and f functions in its gaps. It has no counterpoise correction. Of the functionals, r²SCAN is the main one, and only ωB97M-V has a term for dispersion.", "search": "At each distance r²SCAN searched the spins and the numbers of filled σ, π, δ and φ orbitals, in the like double-zeta basis, with real orbitals and the symmetry C2v. It moved one electron at a time, tried the neighbouring distances' configurations and orbitals, and tried opposite spins on the two atoms. The other methods ranked up to twelve of its configurations within 2 eV of its lowest, in that basis. Its own lowest few and each of theirs were then run in the triple-zeta basis, where each method gives its lowest. They all start from r²SCAN's orbitals, so they can miss a state that it puts higher or lacks, as where Hartree–Fock would part the two spins further, or slide into another of the same symmetry. No solution's stability was tested, so one may be a saddle point, and too high. For each free atom, up to eight within 2 eV were run in every method. A d-block atom was also run from every high-spin filling of its s and d orbitals, and of their hybrids. Under about 100 eV, Hartree–Fock then made a like search of its own for the pair, and gives the lower of its two results. MP2 and CCSD(T) weren't run on that search's states.", "correlated_methods": "CCSD(T) is unrestricted MP2 in the triple-zeta basis, plus the difference between CCSD(T) and MP2 in the double-zeta one, without its highest empty orbitals. For the pair it's the lowest over the configurations that are lowest in r²SCAN, ωB97M-V or MP2. A run with an amplitude over 0.6 has broken down, and isn't counted, for the pair or for an atom. CCSD(T) also needs the same Hartree–Fock determinant in both bases. So under 100 eV it isn't given where a jump in the difference between their MP2 correlation energies suggests otherwise, as at about 0.2% of points. MP2 and CCSD(T) correlate the outer 26 of the 54 electrons, and are given only at distances where a gap still lies between those and the rest. In MP2 tests of four heavy pairs that freeze shallow shells, that raised the repulsion by up to 4% at 20 to 110 eV, and by up to 16% at a few eV.", "formulas": "ZBL, Kr–C and Molière aren't calculations of this pair. They're the general screened Coulomb formulas that simulators of sputtering and implantation use, with the last two on Firsov's screening length, as in SDTrimSP's manual (Mutzke et al., report IPP 2019-02).", "numerical_checks": "A sample of 89 pairs was searched again, about twice as widely. Atoms with open d shells are the hardest to search, and there is one such atom in 39 of those pairs, and two in 14. Of the sample's 1845 distances, the second search was over 0.05 eV lower at 5 (at worst by 0.08 eV, for Mg–La at 2.2 Å, or 4% of its energy of 2.11 eV), and the first at 4 (at worst by 0.12 eV, for Br–Zr at 2 Å, or 7.1% of its energy of -1.67 eV). At 24 test geometries of 12 pairs, a much finer grid, exact integrals on the same density, and dropping fewer nearly dependent functions each moved r²SCAN's repulsion by at most 0.004 eV, and at most 0.7%.", "lab_check": "This sort of pair hasn't been checked against measurements, which we have only for pairs of noble gases. Pairs of noble gases missed our check against 26 curves of 14 pairs, which were fitted to the scattering of fast beams between 1954 and 1974, and mostly come from one review (Leonas, Sov. Phys. Usp. 15, 266 (1973)). At the middles of those curves, from 0.4 to 78 eV, r²SCAN's closest approach is off by a mean 5.4% (the mark was 5%, the signed mean is +3.7% and the worst 13%), CCSD(T)'s by 5.4% and the ZBL formula's by 9.7%. In its changes between pairs, of a mean 0.61 Å, r²SCAN is off by 21% (the mark was a third), with the right sign in 219 of the 222 over 0.1 Å.", "free_atoms_in_r²SCAN": {"Li": {"spin": 1, "highest_filled_level_eV": -3.26}, "Sb": {"spin": 3, "highest_filled_level_eV": -5.83}}, "energies_eV": [{"distance_Å": 0.1, "r²SCAN": 10195.3, "LDA": 10191.2, "PBE0": 10193.8, "ωB97M-V": 10194.9, "Hartree–Fock": 10197.6, "MP2": 10194.2, "CCSD(T)": 10194.4, "ZBL": 10579.9, "Kr–C": 10369.3, "Molière": 9911.7}, {"distance_Å": 0.125, "r²SCAN": 7036.4, "LDA": 7032.5, "PBE0": 7035.1, "ωB97M-V": 7035.9, "Hartree–Fock": 7038.7, "MP2": 7035.1, "CCSD(T)": 7035.3, "ZBL": 7326.5, "Kr–C": 7139.7, "Molière": 6836.8}, {"distance_Å": 0.15, "r²SCAN": 5133.5, "LDA": 5129.5, "PBE0": 5132.3, "ωB97M-V": 5133.1, "Hartree–Fock": 5136.3, "MP2": 5132.3, "CCSD(T)": 5132.6, "ZBL": 5326.4, "Kr–C": 5173.7, "Molière": 4962.8}, {"distance_Å": 0.2, "r²SCAN": 3058.6, "LDA": 3053.7, "PBE0": 3057.7, "ωB97M-V": 3058.5, "Hartree–Fock": 3063.2, "MP2": 3058.6, "CCSD(T)": 3058.9, "ZBL": 3092.6, "Kr–C": 3003.2, "Molière": 2901.1}, {"distance_Å": 0.25, "r²SCAN": 1959.6, "LDA": 1954.8, "PBE0": 1958.9, "ωB97M-V": 1959.4, "Hartree–Fock": 1964.7, "MP2": 1960.1, "CCSD(T)": 1960.3, "ZBL": 1948.4, "Kr–C": 1901.0, "Molière": 1864.6}, {"distance_Å": 0.3, "r²SCAN": 1300.5, "LDA": 1296.6, "PBE0": 1299.9, "ωB97M-V": 1300.2, "Hartree–Fock": 1304.5, "MP2": 1300.5, "CCSD(T)": 1300.5, "ZBL": 1296.3, "Kr–C": 1272.7, "Molière": 1278.2}, {"distance_Å": 0.35, "r²SCAN": 893.9, "LDA": 890.4, "PBE0": 893.4, "ωB97M-V": 893.5, "Hartree–Fock": 897.1, "MP2": 893.4, "CCSD(T)": 893.4, "ZBL": 897.9, "Kr–C": 886.3, "Molière": 917.3}, {"distance_Å": 0.4, "r²SCAN": 637.5, "LDA": 634.1, "PBE0": 636.9, "ωB97M-V": 637.1, "Hartree–Fock": 640.3, "MP2": 636.7, "CCSD(T)": 636.7, "ZBL": 641.7, "Kr–C": 635.8, "Molière": 680.6}, {"distance_Å": 0.45, "r²SCAN": 470.8, "LDA": 467.4, "PBE0": 470.2, "ωB97M-V": 470.5, "Hartree–Fock": 473.5, "MP2": 469.9, "CCSD(T)": 470.0, "ZBL": 470.3, "Kr–C": 466.9, "Molière": 517.6}, {"distance_Å": 0.5, "r²SCAN": 358.0, "LDA": 354.5, "PBE0": 357.5, "ωB97M-V": 357.8, "Hartree–Fock": 361.0, "MP2": 357.3, "CCSD(T)": 357.4, "ZBL": 352.0, "Kr–C": 349.5, "Molière": 401.0}, {"distance_Å": 0.6, "r²SCAN": 217.3, "LDA": 213.9, "PBE0": 217.1, "ωB97M-V": 217.3, "Hartree–Fock": 221.4, "MP2": 217.2, "CCSD(T)": 217.5, "ZBL": 207.3, "Kr–C": 205.2, "Molière": 250.4}, {"distance_Å": 0.7, "r²SCAN": 134.2, "LDA": 131.2, "PBE0": 133.9, "ωB97M-V": 133.9, "Hartree–Fock": 137.6, "MP2": 134.0, "CCSD(T)": 134.2, "ZBL": 128.5, "Kr–C": 126.6, "Molière": 162.1}, {"distance_Å": 0.8, "r²SCAN": 83.61, "LDA": 81.2, "PBE0": 83.4, "ωB97M-V": 83.29, "Hartree–Fock": 86.34, "MP2": 83.45, "CCSD(T)": 83.47, "ZBL": 82.77, "Kr–C": 81.1, "Molière": 107.5}, {"distance_Å": 0.9, "r²SCAN": 53.21, "LDA": 51.16, "PBE0": 53.04, "ωB97M-V": 52.85, "Hartree–Fock": 55.53, "MP2": 53.05, "CCSD(T)": 53.02, "ZBL": 54.9, "Kr–C": 53.52, "Molière": 72.53}, {"distance_Å": 1.0, "r²SCAN": 34.8, "LDA": 32.99, "PBE0": 34.67, "ωB97M-V": 34.43, "Hartree–Fock": 36.9, "MP2": 34.69, "CCSD(T)": 34.61, "ZBL": 37.29, "Kr–C": 36.15, "Molière": 49.58}, {"distance_Å": 1.1, "r²SCAN": 23.44, "LDA": 21.8, "PBE0": 23.32, "ωB97M-V": 23.05, "Hartree–Fock": 25.39, "MP2": 23.36, "CCSD(T)": 23.26, "ZBL": 25.82, "Kr–C": 24.88, "Molière": 34.25}, {"distance_Å": 1.2, "r²SCAN": 16.21, "LDA": 14.71, "PBE0": 16.1, "ωB97M-V": 15.81, "Hartree–Fock": 18.07, "MP2": 16.17, "CCSD(T)": 16.05, "ZBL": 18.18, "Kr–C": 17.37, "Molière": 23.86}, {"distance_Å": 1.3, "r²SCAN": 11.46, "LDA": 10.07, "PBE0": 11.34, "ωB97M-V": 11.04, "Hartree–Fock": 13.25, "MP2": 11.44, "CCSD(T)": 11.3, "ZBL": 12.99, "Kr–C": 12.28, "Molière": 16.74}, {"distance_Å": 1.4, "r²SCAN": 8.239, "LDA": 6.938, "PBE0": 8.117, "ωB97M-V": 7.805, "Hartree–Fock": 9.961, "MP2": 8.232, "CCSD(T)": 8.068, "ZBL": 9.41, "Kr–C": 8.756, "Molière": 11.81}, {"distance_Å": 1.5, "r²SCAN": 5.998, "LDA": 4.778, "PBE0": 5.871, "ωB97M-V": 5.555, "Hartree–Fock": 7.398, "MP2": 5.997, "CCSD(T)": 5.806, "ZBL": 6.898, "Kr–C": 6.294, "Molière": 8.377}, {"distance_Å": 1.6, "r²SCAN": 3.968, "LDA": 3.237, "PBE0": 3.992, "ωB97M-V": 3.888, "Hartree–Fock": 5.302, "MP2": 4.222, "CCSD(T)": 4.142, "ZBL": 5.114, "Kr–C": 4.553, "Molière": 5.969}, {"distance_Å": 1.8, "r²SCAN": 1.349, "LDA": 0.739, "PBE0": 1.383, "ωB97M-V": 1.267, "Hartree–Fock": 2.575, "MP2": 1.605, "CCSD(T)": 1.523, "ZBL": 2.899, "Kr–C": 2.419, "Molière": 3.064}, {"distance_Å": 2.0, "r²SCAN": -0.138, "LDA": -0.695, "PBE0": -0.134, "ωB97M-V": -0.294, "Hartree–Fock": 0.988, "MP2": 0.087, "CCSD(T)": -0.011, "ZBL": 1.704, "Kr–C": 1.305, "Molière": 1.593}, {"distance_Å": 2.2, "r²SCAN": -1.079, "LDA": -1.55, "PBE0": -1.054, "ωB97M-V": -1.206, "Hartree–Fock": -0.022, "MP2": -0.822, "CCSD(T)": -0.93, "ZBL": 1.034, "Kr–C": 0.712, "Molière": 0.836}], "closest_approach": {"about": "The turning point of a head-on collision with that energy in the centre-of-mass frame, by interpolating each method's energies.", "values": [{"energy_eV": 1, "distance_Å": {"r²SCAN": 1.838, "LDA": 1.773, "PBE0": 1.841, "ωB97M-V": 1.828, "Hartree–Fock": 1.998, "MP2": 1.868, "CCSD(T)": 1.857, "ZBL": 2.214, "Kr–C": 2.087, "Molière": 2.144}, "formulas'_errors_in_%_of_r²SCAN's_distance": {"ZBL": 20.4, "Kr–C": 13.5, "Molière": 16.6}, "of_the_methods_but_Hartree–Fock": {"spread_in_%_of_r²SCAN's_distance": 5.1, "against_ZBL": "all stop the atoms closer together"}}, {"energy_eV": 3, "distance_Å": {"r²SCAN": 1.661, "LDA": 1.616, "PBE0": 1.664, "ωB97M-V": 1.659, "Hartree–Fock": 1.761, "MP2": 1.681, "CCSD(T)": 1.676, "ZBL": 1.787, "Kr–C": 1.731, "Molière": 1.806}, "formulas'_errors_in_%_of_r²SCAN's_distance": {"ZBL": 7.6, "Kr–C": 4.2, "Molière": 8.8}, "of_the_methods_but_Hartree–Fock": {"spread_in_%_of_r²SCAN's_distance": 3.9, "against_ZBL": "all stop the atoms closer together"}}, {"energy_eV": 10, "distance_Å": {"r²SCAN": 1.341, "LDA": 1.302, "PBE0": 1.337, "ωB97M-V": 1.328, "Hartree–Fock": 1.399, "MP2": 1.34, "CCSD(T)": 1.336, "ZBL": 1.381, "Kr–C": 1.36, "Molière": 1.448}, "formulas'_errors_in_%_of_r²SCAN's_distance": {"ZBL": 3.0, "Kr–C": 1.5, "Molière": 8.0}, "of_the_methods_but_Hartree–Fock": {"spread_in_%_of_r²SCAN's_distance": 2.9, "against_ZBL": "all stop the atoms closer together"}}, {"energy_eV": 30, "distance_Å": {"r²SCAN": 1.037, "LDA": 1.023, "PBE0": 1.036, "ωB97M-V": 1.034, "Hartree–Fock": 1.054, "MP2": 1.036, "CCSD(T)": 1.035, "ZBL": 1.059, "Kr–C": 1.049, "Molière": 1.136}, "formulas'_errors_in_%_of_r²SCAN's_distance": {"ZBL": 2.1, "Kr–C": 1.2, "Molière": 9.6}, "of_the_methods_but_Hartree–Fock": {"spread_in_%_of_r²SCAN's_distance": 1.4, "against_ZBL": "all stop the atoms closer together"}}, {"energy_eV": 100, "distance_Å": {"r²SCAN": 0.762, "LDA": 0.756, "PBE0": 0.761, "ωB97M-V": 0.761, "Hartree–Fock": 0.768, "MP2": 0.761, "CCSD(T)": 0.762, "ZBL": 0.756, "Kr–C": 0.752, "Molière": 0.818}, "formulas'_errors_in_%_of_r²SCAN's_distance": {"ZBL": -0.7, "Kr–C": -1.3, "Molière": 7.4}, "of_the_methods_but_Hartree–Fock": {"spread_in_%_of_r²SCAN's_distance": 0.7, "against_ZBL": "all stop the atoms farther apart"}}, {"energy_eV": 300, "distance_Å": {"r²SCAN": 0.534, "LDA": 0.532, "PBE0": 0.534, "ωB97M-V": 0.534, "Hartree–Fock": 0.537, "MP2": 0.534, "CCSD(T)": 0.534, "ZBL": 0.529, "Kr–C": 0.528, "Molière": 0.561}, "formulas'_errors_in_%_of_r²SCAN's_distance": {"ZBL": -1.0, "Kr–C": -1.2, "Molière": 4.9}, "of_the_methods_but_Hartree–Fock": {"spread_in_%_of_r²SCAN's_distance": 0.4, "against_ZBL": "all stop the atoms farther apart"}}, {"energy_eV": 1000, "distance_Å": {"r²SCAN": 0.3345, "LDA": 0.334, "PBE0": 0.3344, "ωB97M-V": 0.3345, "Hartree–Fock": 0.335, "MP2": 0.3345, "CCSD(T)": 0.3345, "ZBL": 0.3348, "Kr–C": 0.3328, "Molière": 0.3364}, "formulas'_errors_in_%_of_r²SCAN's_distance": {"ZBL": 0.1, "Kr–C": -0.5, "Molière": 0.6}, "of_the_methods_but_Hartree–Fock": {"spread_in_%_of_r²SCAN's_distance": 0.1, "against_ZBL": "all stop the atoms closer together"}}, {"energy_eV": 3000, "distance_Å": {"r²SCAN": 0.202, "LDA": 0.2019, "PBE0": 0.202, "ωB97M-V": 0.202, "Hartree–Fock": 0.2022, "MP2": 0.202, "CCSD(T)": 0.2021, "ZBL": 0.2031, "Kr–C": 0.2001, "Molière": 0.1966}, "formulas'_errors_in_%_of_r²SCAN's_distance": {"ZBL": 0.5, "Kr–C": -1.0, "Molière": -2.7}, "of_the_methods_but_Hartree–Fock": {"spread_in_%_of_r²SCAN's_distance": 0.1, "against_ZBL": "all stop the atoms closer together"}}]}, "momentum_transfer_cross_section": {"about": "The classical scattering integral of 1 − cos θ over the impact area, at that energy in the centre-of-mass frame, by our own quadrature. A calculated curve counts only where it's positive, so the pair's attraction is left out. The nuclear stopping is the energy that the moving atom loses to one at rest, integrated over the impact area, and so is that area times half its loss in a head-on collision. It's for the elements' mean masses, and leaves out electronic stopping.", "values": [{"energy_eV": 100, "area_Å²": {"r²SCAN": 2.23, "LDA": 2.19, "PBE0": 2.23, "ωB97M-V": 2.22, "Hartree–Fock": 2.27, "MP2": 2.22, "CCSD(T)": 2.23, "ZBL": 2.24, "Kr–C": 2.21, "Molière": 2.63}, "formulas'_errors_in_%_of_r²SCAN's_area": {"ZBL": 0.4, "Kr–C": -0.8, "Molière": 17.8}, "nuclear_stopping": {"Li on Sb": {"energy_in_the_laboratory_eV": 106, "eV_Å²": {"r²SCAN": 24.0, "ZBL": 24.1}}, "Sb on Li": {"energy_in_the_laboratory_eV": 1854, "eV_Å²": {"r²SCAN": 422.0, "ZBL": 424.0}}}}, {"energy_eV": 300, "area_Å²": {"r²SCAN": 1.18, "LDA": 1.17, "PBE0": 1.18, "ωB97M-V": 1.18, "Hartree–Fock": 1.19, "MP2": 1.18, "CCSD(T)": 1.18, "ZBL": 1.15, "Kr–C": 1.14, "Molière": 1.32}, "formulas'_errors_in_%_of_r²SCAN's_area": {"ZBL": -2.9, "Kr–C": -3.5, "Molière": 12.1}, "nuclear_stopping": {"Li on Sb": {"energy_in_the_laboratory_eV": 317, "eV_Å²": {"r²SCAN": 38.2, "ZBL": 37.1}}, "Sb on Li": {"energy_in_the_laboratory_eV": 5563, "eV_Å²": {"r²SCAN": 670.0, "ZBL": 650.0}}}}, {"energy_eV": 1000, "area_Å²": {"r²SCAN": 0.49, "LDA": 0.488, "PBE0": 0.49, "ωB97M-V": 0.49, "Hartree–Fock": 0.492, "MP2": 0.49, "CCSD(T)": 0.49, "ZBL": 0.488, "Kr–C": 0.485, "Molière": 0.52}, "formulas'_errors_in_%_of_r²SCAN's_area": {"ZBL": -0.4, "Kr–C": -1.1, "Molière": 6.2}, "nuclear_stopping": {"Li on Sb": {"energy_in_the_laboratory_eV": 1057, "eV_Å²": {"r²SCAN": 52.9, "ZBL": 52.7}}, "Sb on Li": {"energy_in_the_laboratory_eV": 18545, "eV_Å²": {"r²SCAN": 928.0, "ZBL": 924.0}}}}, {"energy_eV": 3000, "area_Å²": {"r²SCAN": 0.196, "LDA": 0.196, "PBE0": 0.196, "ωB97M-V": 0.196, "Hartree–Fock": 0.197, "MP2": 0.196, "CCSD(T)": 0.196, "ZBL": 0.196, "Kr–C": 0.192, "Molière": 0.191}, "formulas'_errors_in_%_of_r²SCAN's_area": {"ZBL": -0.2, "Kr–C": -2.1, "Molière": -2.6}, "nuclear_stopping": {"Li on Sb": {"energy_in_the_laboratory_eV": 3171, "eV_Å²": {"r²SCAN": 63.5, "ZBL": 63.4}}, "Sb on Li": {"energy_in_the_laboratory_eV": 55634, "eV_Å²": {"r²SCAN": 1110.0, "ZBL": 1110.0}}}}]}, "electronic_states": {"about": "In r²SCAN. The screening is the energy as a share of the bare nuclei's repulsion. The spin is the excess of electrons with one spin over those with the other, or 2S. Where S² is well over S(S + 1), the determinant mixes several spin states, and its spin needn't be the true ground state's. Other methods' spins are given where their lowest configuration's differs. A dipole is positive if the second atom's end is. The next configuration's energy is over the lowest's, and is given only where one that was run lies within 1 eV. It has to differ in its numbers of σ, π, δ or φ electrons, or of doubly filled orbitals.", "values": [{"distance_Å": 0.1, "screening": 0.463, "electrons": "22 σ, 24 π, 8 δ", "spin": 0, "S²": 0.0, "highest_filled_level_eV": -8.1, "dipole_D": -0.08, "starts_tried": 4}, {"distance_Å": 0.125, "screening": 0.399, "electrons": "22 σ, 24 π, 8 δ", "spin": 0, "S²": 0.0, "highest_filled_level_eV": -8.04, "dipole_D": -0.11, "starts_tried": 5}, {"distance_Å": 0.15, "screening": 0.35, "electrons": "22 σ, 24 π, 8 δ", "spin": 0, "S²": 0.0, "highest_filled_level_eV": -8.02, "dipole_D": -0.11, "starts_tried": 5}, {"distance_Å": 0.2, "screening": 0.278, "electrons": "22 σ, 24 π, 8 δ", "spin": 0, "S²": 0.0, "highest_filled_level_eV": -7.6, "dipole_D": -0.04, "starts_tried": 5}, {"distance_Å": 0.25, "screening": 0.222, "electrons": "22 σ, 24 π, 8 δ", "spin": 0, "S²": 0.0, "highest_filled_level_eV": -6.92, "dipole_D": -0.13, "starts_tried": 5}, {"distance_Å": 0.3, "screening": 0.177, "electrons": "22 σ, 24 π, 8 δ", "spin": 0, "S²": 0.0, "highest_filled_level_eV": -6.85, "dipole_D": -0.18, "starts_tried": 5}, {"distance_Å": 0.35, "screening": 0.142, "electrons": "22 σ, 24 π, 8 δ", "spin": 0, "S²": 0.0, "highest_filled_level_eV": -6.96, "dipole_D": -0.22, "starts_tried": 5}, {"distance_Å": 0.4, "screening": 0.116, "electrons": "22 σ, 24 π, 8 δ", "spin": 0, "S²": 0.0, "highest_filled_level_eV": -7.12, "dipole_D": -0.27, "starts_tried": 5}, {"distance_Å": 0.45, "screening": 0.0962, "electrons": "22 σ, 24 π, 8 δ", "spin": 0, "S²": 0.0, "highest_filled_level_eV": -7.25, "dipole_D": -0.43, "starts_tried": 5}, {"distance_Å": 0.5, "screening": 0.0812, "electrons": "22 σ, 24 π, 8 δ", "spin": 0, "S²": 0.0, "highest_filled_level_eV": -7.29, "dipole_D": -0.77, "starts_tried": 5}, {"distance_Å": 0.6, "screening": 0.0592, "electrons": "22 σ, 24 π, 8 δ", "spin": 0, "S²": 0.0, "highest_filled_level_eV": -6.9, "dipole_D": -1.64, "starts_tried": 5}, {"distance_Å": 0.7, "screening": 0.0426, "electrons": "22 σ, 24 π, 8 δ", "spin": 0, "S²": 0.0, "highest_filled_level_eV": -6.45, "dipole_D": -1.63, "starts_tried": 7}, {"distance_Å": 0.8, "screening": 0.0304, "electrons": "22 σ, 24 π, 8 δ", "spin": 0, "S²": 0.0, "highest_filled_level_eV": -6.2, "dipole_D": -1.42, "starts_tried": 7}, {"distance_Å": 0.9, "screening": 0.0217, "electrons": "22 σ, 24 π, 8 δ", "spin": 0, "S²": 0.0, "highest_filled_level_eV": -6.03, "dipole_D": -1.32, "starts_tried": 7}, {"distance_Å": 1.0, "screening": 0.0158, "electrons": "22 σ, 24 π, 8 δ", "spin": 0, "S²": 0.0, "highest_filled_level_eV": -5.88, "dipole_D": -1.29, "starts_tried": 7}, {"distance_Å": 1.1, "screening": 0.0117, "electrons": "22 σ, 24 π, 8 δ", "spin": 0, "S²": 0.0, "highest_filled_level_eV": -5.71, "dipole_D": -1.3, "starts_tried": 7}, {"distance_Å": 1.2, "screening": 0.00883, "electrons": "22 σ, 24 π, 8 δ", "spin": 0, "S²": 0.0, "highest_filled_level_eV": -5.55, "dipole_D": -1.35, "starts_tried": 7}, {"distance_Å": 1.3, "screening": 0.00676, "electrons": "22 σ, 24 π, 8 δ", "spin": 0, "S²": 0.0, "highest_filled_level_eV": -5.38, "dipole_D": -1.45, "next_configuration_eV": 0.96, "starts_tried": 7}, {"distance_Å": 1.4, "screening": 0.00524, "electrons": "22 σ, 24 π, 8 δ", "spin": 0, "S²": 0.0, "highest_filled_level_eV": -5.22, "dipole_D": -1.61, "next_configuration_eV": 0.5, "starts_tried": 7}, {"distance_Å": 1.5, "screening": 0.00408, "electrons": "22 σ, 24 π, 8 δ", "spin": 0, "S²": 0.0, "highest_filled_level_eV": -5.08, "dipole_D": -1.82, "spin_in_other_methods": {"Hartree–Fock": 2}, "next_configuration_eV": 0.01, "starts_tried": 13}, {"distance_Å": 1.6, "screening": 0.00288, "electrons": "23 σ, 23 π, 8 δ", "spin": 2, "S²": 2.01, "highest_filled_level_eV": -4.51, "dipole_D": -3.34, "next_configuration_eV": 0.45, "starts_tried": 13}, {"distance_Å": 1.8, "screening": 0.0011, "electrons": "23 σ, 23 π, 8 δ", "spin": 2, "S²": 2.01, "highest_filled_level_eV": -4.19, "dipole_D": -3.96, "next_configuration_eV": 0.34, "starts_tried": 14}, {"distance_Å": 2.0, "screening": -0.000125, "electrons": "24 σ, 22 π, 8 δ", "spin": 2, "S²": 2.01, "highest_filled_level_eV": -4.0, "dipole_D": -5.46, "next_configuration_eV": 0.12, "starts_tried": 17}, {"distance_Å": 2.2, "screening": -0.00108, "electrons": "24 σ, 22 π, 8 δ", "spin": 2, "S²": 2.01, "highest_filled_level_eV": -4.06, "dipole_D": -5.85, "next_configuration_eV": 0.42, "starts_tried": 15}]}, "convergence_with_the_basis": [{"distance_Å": 0.2, "r²SCAN_eV": {"double_zeta": 3064.4, "triple_zeta": 3058.6, "quadruple_zeta": 3057.0}, "triple_over_quadruple_in_%": 0.1}, {"distance_Å": 0.5, "r²SCAN_eV": {"double_zeta": 359.8, "triple_zeta": 358.0, "quadruple_zeta": 357.6}, "triple_over_quadruple_in_%": 0.1}, {"distance_Å": 1.0, "r²SCAN_eV": {"double_zeta": 35.12, "triple_zeta": 34.8, "quadruple_zeta": 34.76}, "triple_over_quadruple_in_%": 0.1}, {"distance_Å": 1.6, "r²SCAN_eV": {"double_zeta": 4.111, "triple_zeta": 3.968, "quadruple_zeta": 3.945}, "triple_over_quadruple_in_%": 0.6}], "against_VASP": {"about": "How close VASP's PAW files can come. These are other runs than those above: r²SCAN without spin and with Fermi smearing of 0.3 eV, for the pair and its atoms, so that both codes treat spin and occupations alike. The values are free energies. VASP had its PBE-made files, a cubic box of 11 Å and the stated cutoff. Its error is against PySCF with all electrons, and includes those of its frozen cores, its overlapping spheres, its cutoff and its box, and that of PySCF's basis. The box's reached 3.5% in tests with Cs, at 3 eV. VASP's error is given as a percentage only where the all-electron repulsion is over 3 eV. A null is a run that didn't converge or finish, as VASP's may not where its spheres overlap far.", "values": [{"distance_Å": 0.6, "all_electrons_eV": 216.6, "VASP_eV": {"Li and Sb at 400 eV": 55.56, "Li_sv and Sb at 500 eV": 32.0, "Li_AE_GW and Sb_sv_GW at 900 eV": 253.4}, "error_in_%": {"Li and Sb at 400 eV": -74.3, "Li_sv and Sb at 500 eV": -85.2, "Li_AE_GW and Sb_sv_GW at 900 eV": 17.0}}, {"distance_Å": 0.7, "all_electrons_eV": 133.4, "VASP_eV": {"Li and Sb at 400 eV": 42.65, "Li_sv and Sb at 500 eV": -13.11, "Li_AE_GW and Sb_sv_GW at 900 eV": 143.2}, "error_in_%": {"Li and Sb at 400 eV": -68.0, "Li_sv and Sb at 500 eV": -109.8, "Li_AE_GW and Sb_sv_GW at 900 eV": 7.3}}, {"distance_Å": 0.8, "all_electrons_eV": 82.88, "VASP_eV": {"Li and Sb at 400 eV": 33.31, "Li_sv and Sb at 500 eV": -36.98, "Li_AE_GW and Sb_sv_GW at 900 eV": 84.37}, "error_in_%": {"Li and Sb at 400 eV": -59.8, "Li_sv and Sb at 500 eV": -144.6, "Li_AE_GW and Sb_sv_GW at 900 eV": 1.8}}, {"distance_Å": 0.9, "all_electrons_eV": 52.47, "VASP_eV": {"Li and Sb at 400 eV": 26.16, "Li_sv and Sb at 500 eV": -38.98, "Li_AE_GW and Sb_sv_GW at 900 eV": 52.61}, "error_in_%": {"Li and Sb at 400 eV": -50.2, "Li_sv and Sb at 500 eV": -174.3, "Li_AE_GW and Sb_sv_GW at 900 eV": 0.3}}, {"distance_Å": 1.0, "all_electrons_eV": 34.07, "VASP_eV": {"Li and Sb at 400 eV": 20.48, "Li_sv and Sb at 500 eV": -25.9, "Li_AE_GW and Sb_sv_GW at 900 eV": 34.32}, "error_in_%": {"Li and Sb at 400 eV": -39.9, "Li_sv and Sb at 500 eV": -176.0, "Li_AE_GW and Sb_sv_GW at 900 eV": 0.7}}, {"distance_Å": 1.1, "all_electrons_eV": 22.7, "VASP_eV": {"Li and Sb at 400 eV": 15.89, "Li_sv and Sb at 500 eV": -9.296, "Li_AE_GW and Sb_sv_GW at 900 eV": 23.01}, "error_in_%": {"Li and Sb at 400 eV": -30.0, "Li_sv and Sb at 500 eV": -141.0, "Li_AE_GW and Sb_sv_GW at 900 eV": 1.4}}, {"distance_Å": 1.2, "all_electrons_eV": 15.46, "VASP_eV": {"Li and Sb at 400 eV": 12.15, "Li_sv and Sb at 500 eV": 2.267, "Li_AE_GW and Sb_sv_GW at 900 eV": 15.7}, "error_in_%": {"Li and Sb at 400 eV": -21.4, "Li_sv and Sb at 500 eV": -85.3, "Li_AE_GW and Sb_sv_GW at 900 eV": 1.6}}, {"distance_Å": 1.3, "all_electrons_eV": 10.68, "VASP_eV": {"Li and Sb at 400 eV": 9.119, "Li_sv and Sb at 500 eV": 6.865, "Li_AE_GW and Sb_sv_GW at 900 eV": 10.83}, "error_in_%": {"Li and Sb at 400 eV": -14.6, "Li_sv and Sb at 500 eV": -35.7, "Li_AE_GW and Sb_sv_GW at 900 eV": 1.3}}, {"distance_Å": 1.4, "all_electrons_eV": 7.388, "VASP_eV": {"Li and Sb at 400 eV": 6.675, "Li_sv and Sb at 500 eV": 6.57, "Li_AE_GW and Sb_sv_GW at 900 eV": 7.463}, "error_in_%": {"Li and Sb at 400 eV": -9.7, "Li_sv and Sb at 500 eV": -11.1, "Li_AE_GW and Sb_sv_GW at 900 eV": 1.0}}, {"distance_Å": 1.5, "all_electrons_eV": 4.996, "VASP_eV": {"Li and Sb at 400 eV": 4.684, "Li_sv and Sb at 500 eV": 4.75, "Li_AE_GW and Sb_sv_GW at 900 eV": 5.034}, "error_in_%": {"Li and Sb at 400 eV": -6.2, "Li_sv and Sb at 500 eV": -4.9, "Li_AE_GW and Sb_sv_GW at 900 eV": 0.8}}, {"distance_Å": 1.6, "all_electrons_eV": 3.165, "VASP_eV": {"Li and Sb at 400 eV": 3.041, "Li_sv and Sb at 500 eV": 3.088, "Li_AE_GW and Sb_sv_GW at 900 eV": 3.186}, "error_in_%": {"Li and Sb at 400 eV": -3.9, "Li_sv and Sb at 500 eV": -2.5, "Li_AE_GW and Sb_sv_GW at 900 eV": 0.6}}, {"distance_Å": 1.8, "all_electrons_eV": 0.604, "VASP_eV": {"Li and Sb at 400 eV": 0.609, "Li_sv and Sb at 500 eV": 0.628, "Li_AE_GW and Sb_sv_GW at 900 eV": 0.615}}]}, "run_times": ["a free atom's levels in PySCF, in r²SCAN and then Hartree–Fock, to choose its frozen core, 2 runs (1 atoms): 3 to 17 s each on 16 vCPUs (AMD EPYC).", "all-electron runs of a free atom in PySCF: a search of its configurations in r²SCAN, and then LDA, PBE0, ωB97M-V, Hartree–Fock, MP2 and CCSD(T), 2 runs (1 atoms): 7 to 54 s each on 16 vCPUs (AMD EPYC).", "all-electron runs of the pair at each distance in PySCF: a search of its configurations in r²SCAN, and then LDA, PBE0, ωB97M-V, Hartree–Fock, MP2 and CCSD(T) (2 atoms): 1,300 s on 32 vCPUs (Intel Xeon).", "a search of the pair's configurations, in all-electron Hartree–Fock in PySCF (2 atoms): 269 s on 16 vCPUs (AMD EPYC).", "all-electron r²SCAN single points without spin in PySCF, of the pair and its atoms (2 atoms): 55 s on 16 vCPUs (AMD EPYC)."]}